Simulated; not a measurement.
{"formula": "NaSi", "space_group": "C2/c", "property": "refractive index and optical absorption", "method": {"name": "r²SCAN by independent particles, moved to HSE06's gap, without excitons, local fields, phonons or spin–orbit coupling", "program": "dft", "known_error": "In our tests on 54 crystals with direct gaps over 1.2 eV, it missed the refractive index measured below the gap by 3% on average, while Abbe numbers were about a quarter too high, and absorption near the edge was often only half the measured."}, "notes": ["The onsets share the error of HSE06's gap. In our tests on 150 semiconductors to which it gave 1 to 4 eV, HSE06 missed the measured gap by 0.3 eV on average, and was up to about 1 eV too narrow in ionic ones.", "Coordinates of k are in the reciprocal axes of the conventional cell.", "The remaining notes are on the crystal's structure and ground state.", "The gap in r²SCAN is typically 20 to 30% too narrow, by our tests."], "caution": "Some of these results are doubtful; see the notes after them.", "values": {"refractive_index_at_long_wavelengths": 3.02, "electronic_permittivity": 9.11, "refractive_index_at_589_nm": 3.92, "refractive_index_at_589_nm_by_polarisation": {"along b": 3.79, "at 55° from a": 3.82, "at 27° from c": 4.13}, "birefringence_at_long_wavelengths": 0.087, "birefringence_at_589_nm": 0.336, "abbe_number": null, "onset_of_direct_absorption_at_1_per_μm_eV": 1.83, "onset_above_band_gap_eV": 0.15, "onset_of_direct_absorption_at_10_per_μm_eV": 2.16, "direct_absorption_at_589_nm_per_μm": 9.0, "efficiency_of_an_ideal_solar_cell_0.5_μm_thick_by_direct_absorption_percent": 24.3}, "structure": {"cell": {"a": 12.094, "b": 6.429, "c": 11.061, "beta": 118.25}, "sites": [["Na", "8f", 0.1455, 0.1643, 0.1439], ["Na", "8f", 0.1348, 0.4093, 0.4563], ["Si", "8f", 0.0644, 0.3027, 0.6912], ["Si", "8f", 0.0951, 0.0444, 0.8583]], "relaxed_in": "r²SCAN", "starting_structure": "a calculated one from the Materials Project"}, "ground_state": {"method": "r²SCAN", "program": "dft", "energy_above_hull_meV_per_atom": 0, "magnetic_order": "none"}, "notes_on_the_results": {"notes": ["Every transition is moved up by 0.16 eV, which makes the least direct gap 1.77 eV, as in HSE06. The band gap in HSE06 is 1.68 eV, and without phonons nothing is absorbed between the two.", "The transition across r²SCAN's least direct gap, at a point near k = (0.56, 0.51, −0.34), is weak: its Kane energy 2|p|²/m is 0.47 eV, as a mean over polarisations. The first transition at that point whose mean Kane energy is 1 eV or more lies 0.13 eV higher.", "Some polarisation reaches 1 per μm at 1.78 eV, and at 1.86 eV all of them do, a spread of 0.08 eV. The first polarisation lies at 47° from c and the last at 30° from c, 77° apart.", "Up to 9 eV, the mean ε₂, smoothed by 0.1 eV, has a peak of 18 at 3.5 eV.", "Light of 589 nm lies above the direct gap, so the index there is the real part of a complex one, which we haven't tested and which can change fast with the wavelength. The mean index rises by 0.3812 from 656 to 486 nm, for an Abbe number of 7.7, which doesn't count, since the crystal absorbs at or near those wavelengths.", "Sunlight (AM1.5G) offers 23.1 mA/cm² above the band gap of 1.68 eV, of which a film 500 nm thick on a mirror, with no reflection at its front, absorbs 19.2 by direct transitions. With only the radiative loss of a perfect absorber with that gap, a film's efficiency would be 24.3%.", "The remaining notes are on the crystal's structure and ground state.", "The crystal's relaxation moved far from the starting structure."]}, "run_times": {"this_property": ["HSE06 single point with band energies (16 atoms, 60 k-points, bands at 7 k-points): 29 s on 32 vCPUs (AMD EPYC).", "r²SCAN single point with independent-particle optics, 2 runs (16 atoms, 48 k-points): 16 s (1 k-point for the optics, 28 empty bands) and 7.1 min (70 empty bands, k·p interpolation between the k-points) on 4 vCPUs (AMD EPYC).", "Together these used 45 vCPU-minutes."]}}